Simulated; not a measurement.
{"formula": "ZnFe3(P2O7)2", "space_group": "P2_1/c", "property": "magnetic ground state among collinear orders", "method": {"name": "r²SCAN+U (U = 2.5 eV on Fe)", "program": "dft", "known_error": "On oxides and halides with a U in our tests, it told rightly whether a magnet has a net moment or is an antiferromagnet in 158 of 184, missed measured ordered moments by 0.3 μB on average, and gave an order to 10 of 11 that really have none. Its competing phases and elements may have used any of our builds. Put on one zero, their energies agreed within 0.13 meV per atom in nine of ten, but about one magnetic run in fifty ended in another state."}, "notes": ["The moments are spins alone, and a site's is that within a sphere whose radius is about 0.4 of its atom's shortest bond.", "A label such as Fe1 counts that element's sites, in the structure's order.", "In our tests on oxides, the gap in r²SCAN with a U missed measured ones by 0.5 eV on average, and was about as often too wide as too narrow."], "caution": "Some of these results are doubtful; see the notes after them.", "values": {"magnetic_order": "ferrimagnetic", "kind_of_order_is_decided_in_this_method": false, "net_moment_μB_per_formula_unit": 4.0, "magnetisation_T": 0.2, "site_moments_μB": {"Fe1": -3.44, "Fe2": 3.43, "O6": 0.04}, "list_of_orders": [{"order": "the ground state's order (spins opposed in all of the Fe1–Fe2 pairs at 3.01 Å, all at 4.75 Å and none of the Fe2–Fe2 pairs at 5.05 Å)", "energy_meV_per_magnetic_atom": -2.8}, {"order": "spins opposed in all of the Fe1–Fe2 pairs at 3.01 Å, none at 4.75 Å and all of the Fe2–Fe2 pairs at 5.05 Å", "energy_meV_per_magnetic_atom": -2.8}, {"order": "spins opposed in all of the Fe1–Fe2 pairs at 3.01 Å, all at 4.75 Å and all of the Fe2–Fe2 pairs at 5.05 Å", "energy_meV_per_magnetic_atom": -2.8}, {"order": "parallel spins", "energy_meV_per_magnetic_atom": 0}]}, "structure": {"cell": {"a": 7.194, "b": 7.413, "c": 9.64, "beta": 112.11}, "sites": [["Zn", "2a", 0, 0, 0], ["Fe", "2b", 0.5, 0, 0], ["Fe", "4e", 0.3145, 0.1325, 0.4837], ["P", "4e", 0.076, 0.0874, 0.7013], ["P", "4e", 0.3568, 0.7036, 0.1871], ["O", "4e", 0.1324, 0.2337, 0.6141], ["O", "4e", 0.1428, 0.5525, 0.8396], ["O", "4e", 0.1515, 0.6023, 0.161], ["O", "4e", 0.1838, 0.1092, 0.8735], ["O", "4e", 0.2933, 0.6175, 0.6053], ["O", "4e", 0.4725, 0.5882, 0.1178], ["O", "4e", 0.4638, 0.71, 0.3581]], "relaxed_in": "r²SCAN+U (U = 2.5 eV on Fe)", "starting_structure": "a calculated one from the Materials Project"}, "ground_state": {"method": "r²SCAN+U", "program": "dft", "energy_above_hull_meV_per_atom": 50}, "notes_on_the_results": {"notes": ["By their coarse meshes of k-points, the list's energies can be several meV off.", "The magnetic order is undecided, since the lowest states are too close to rank with confidence. One of them has opposed spins and no net moment, and the values are for another. Spins are opposed in all of the Fe1–Fe2 pairs at 3.01 Å and in none of the Fe2–Fe2 pairs at 3.23 Å.", "This is the lowest state found from 19 collinear starts. The list's distances and energies, per Fe, are from rougher runs with fewer k-points, on the structure relaxed from parallel spins. With the full k-points, and relaxed only where that promised a gain, this state lies 2.8 meV per Fe below parallel spins. Relaxing this order promised next to no gain, so its structure is the one to which the parallel start relaxed. The list leaves out further states, from −2.5 up.", "The electrons with a U may settle in several states, and this is the lowest that a search found in this cell."]}}